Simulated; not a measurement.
{"formula": "SrBe(OH)4", "space_group": "I4_1/acd", "property": "effective masses", "method": {"name": "r²SCAN without spin–orbit coupling or phonons, as the bare bands' conductivity masses, averaged over each edge's carriers at 300 K", "program": "The DFT code and BoltzTraP2 26.3.1", "known_error": "We have no test on bands as narrow as its holes', whose masses depend strongly on the functional, and whose real carriers often hop as small polarons, while in our tests the electrons' masses of 12 semiconductors were 8% off HSE06's."}, "notes": ["A carrier's mass is the harmonic mean over directions.", "The distance to the next band is the least at one k-point, among the states within 0.1 eV of the edge.", "The remaining notes are on the crystal's structure and ground state.", "The gap in r²SCAN is typically 20 to 30% too narrow, by our tests."], "structure": {"origin_choice": 2, "cell": {"a": 9.492, "c": 17.11}, "sites": [["Sr", "8a", 0, 0.25, 0.375], ["Sr", "8b", 0, 0.25, 0.125], ["Be", "16e", 0.0353, 0, 0.25], ["O", "32g", 0.0636, 0.0031, 0.8285], ["O", "32g", 0.1053, 0.1227, 0.0053], ["H", "32g", 0.1005, 0.0294, 0.984], ["H", "32g", 0.1633, 0.0111, 0.8196]], "relaxed_in": "r²SCAN", "starting_structure": "a measured one from the Crystallography Open Database"}, "values": {"electron_mass_mₑ": 0.53, "electron_density_of_states_mass_mₑ": 0.52, "effective_density_of_conduction_states_at_300_K_per_cm3": 9.4e+18, "conduction_bottom_at": "Γ", "distance_to_the_next_conduction_band_eV": 1.61, "hole_mass_mₑ": 3.1, "hole_masses_by_direction_mₑ": {"in the ab plane": 9.1, "along c": 1.4}, "hole_density_of_states_mass_mₑ": 3.7, "effective_density_of_valence_states_at_300_K_per_cm3": 1.8e+20, "valence_top_at": "Γ", "distance_to_the_next_valence_band_eV": 0.0}, "ground_state": {"method": "r²SCAN", "program": "dft", "energy_above_hull_meV_per_atom": 0, "magnetic_order": "none"}, "run_times": {"this_property": ["r²SCAN single point with band energies, 5 runs (80 atoms, 16 k-points): from 17 s (bands at 12 k-points) to 2.7 min (bands at 320 k-points) on 16 vCPUs (AMD EPYC), summing to 6.1 min.", "BoltzTraP2, band interpolation and Boltzmann transport (80 atoms, 17 bands, 200 irreducible k-points): 5 s on 4 vCPUs (AMD EPYC).", "Together these used 97 vCPU-minutes."]}}